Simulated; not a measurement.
{"material": "amorphous SiO₂/largely crystalline HfO₂ with an oxide layer of 50% Ca and 50% La, at 3.6×10¹⁴ cations/cm²", "family": "thinner and thicker dipole layers between amorphous silica and largely crystalline hafnia", "design": {"dopant": "Ca", "codopant": "La", "share": 50, "cations": 4}, "added_cations_1e14_per_cm2": {"Ca": 1.81, "La": 1.81}, "method": "Learned potentials made this structure. NEP89 quenched the two films, and PET-MAD relaxed them, and then, with every mass set to 25 u, melted the middle of the stack at 5000 K, held it at 3200 K for 4.5 ps, cooled it to 1400 K in 9 ps and then to 100 K, and relaxed it. r²SCAN at 500 eV (PAW, Γ point, dipole correction) then relaxed it for up to 12 steps, towards 0.12 eV/Å. Atoms tagged 0 stayed where the potentials put them, and those tagged 2 moved as one body. The undoped stacks' and crystalline oxides' values were calculated beforehand in the DFT code, with the same PAW files. A threshold shift is the vacuum step of a blank, which is the same stack with a layer of HfO₂, less this stack's. The blank's layer has as many cations as this one. What HSE06 adds to the blank is taken from a blank with eight. No cell was tested for whether bonds still join the silica to the hafnia.", "check_against_measurements": "At this dose the method failed its check. With La, Al and Y, mean shifts from the blank were 0.165 V off, where predicting no shift gives 0.166, though the three came out in the measured order. From the stack with no layer, which wasn't the check's zero, they were 0.05 V off. The measured values were interpolated or scaled from other doses, and the other elements and quantities are unchecked at this one. No measured shift was compared for Ca. Measured with La alone, in other stacks: −55 mV for each 10¹⁴/cm² (Suarez-Segovia et al., IEEE Electron Device Letters), and −0.35 V from a cap of unknown dose (Sato et al., VLSI Symposium 2008).", "limits": "There is no silicon channel, gate metal or fixed charge, and the layer was put at the interface by hand. The potentials have no explicit long-range electrostatics. PET-MAD's energies favour large dipoles more than r²SCAN's do, so it probably exaggerates differences between layers. The slab's free faces can set its gap. The melt's height is fixed by an assumed volume for each oxide, which the added thickness mostly repeats.", "note": "This is one small glass. Its step scatters from glass to glass by 0.6 to 1.2 V, depending on the layer, so only the mean of many is a prediction. A state's shares are as the DFT code divides it among the atoms, and another division would give other shares.", "zero_of_the_shifts": "The blank only adds HfO₂ to HfO₂, which should shift nothing, yet its vacuum step lies 0.21 ± 0.05 V from that of the stack with no layer, for an unknown cause. So the zero of these shifts is unsure by about that much, and those from the blank were mostly more negative than the measured ones.", "threshold_shift_of_all_cells_V": {"mean": -0.35, "standard_error": 0.078, "cells": 127, "mean_from_the_stack_with_no_layer": -0.136}, "r2SCAN": {"vacuum_step_hafnia_less_silica_eV": -0.61, "slab_gap_eV": 4.28, "highest_filled_state_shares": {"O": 0.95, "Si": 0.0, "Hf": 0.05, "La": 0.0, "Ca": 0.0}, "lowest_empty_state_shares": {"O": 0.5, "Si": 0.04, "Hf": 0.39, "La": 0.03, "Ca": 0.04}, "threshold_shift_V": -1.706, "largest_force_left_eV_per_angstrom": 0.081, "dopants": {"Ca": {"effective_coordination_number": 3.56, "oxygen_bond_angstrom": 2.234, "share_of_its_oxygens_on_Si": 0.67, "share_of_its_oxygens_on_Hf": 0.67}, "La": {"effective_coordination_number": 5.04, "oxygen_bond_angstrom": 2.395, "share_of_its_oxygens_on_Si": 0.64, "share_of_its_oxygens_on_Hf": 0.55}}, "Si_O_Si_bridges": 41, "oxygens_on_one_Si": 14, "O_O_bonds": 0}, "structure_from_the_learned_potentials": {"cell_angstrom": [10.5, 10.5, 28.0], "elements": "O O Si O Si O O O O O Si Si O O O O O O O Si O O Si O O O O O Si O O O O Si O Si O Si O O Si O O O Si O O O Si O Si Si Si Si Si O O O O O O O O O Si Si Si Si O Si O Si Hf O O O Hf Hf O O O O O O Hf Hf O O O O O O O O O O O O O O O Hf Hf O O Hf Hf O O Hf Hf O O O Hf O O Hf Hf Hf O Hf O O O O O Hf O O Hf Hf O Hf O O O O Hf Hf O O Hf Hf La O La O O O O Ca Ca", "tags": "000100110111100000111011001101010000010101100100101111111100111110000000112212212121222121111221222222112111122221221122112121122211211112121112111111111", "positions_angstrom": [[3.497, 2.172, 6.408], [4.709, 10.22, 8.735], [0.591, 2.062, 8.77], [7.436, 2.565, 9.468], [2.102, 1.363, 6.418], [1.678, 7.81, 5.31], [0.913, 1.922, 10.342], [5.546, 0.408, 11.248], [9.574, 1.588, 8.426], [8.663, 0.528, 10.67], [6.081, 3.385, 9.288], [8.725, 3.602, 13.223], [5.582, 3.832, 10.742], [1.025, 2.388, 5.752], [9.637, 4.157, 6.501], [4.038, 8.484, 5.962], [7.383, 0.137, 8.377], [5.687, 0.768, 6.568], [4.52, 8.513, 10.709], [4.166, 4.281, 11.369], [10.354, 5.968, 10.466], [10.448, 8.305, 9.043], [4.491, 10.154, 10.34], [9.397, 2.407, 12.327], [1.365, 6.654, 7.69], [8.922, 6.267, 8.121], [8.325, 7.172, 10.572], [2.256, 7.659, 9.994], [2.509, 8.99, 6.068], [9.84, 7.189, 12.79], [2.26, 10.498, 5.542], [3.043, 0.391, 10.526], [4.19, 7.248, 8.338], [8.236, 1.189, 9.245], [9.948, 6.637, 5.775], [6.011, 10.142, 7.709], [7.526, 5.428, 6.081], [3.844, 7.253, 9.946], [5.747, 3.474, 6.482], [2.339, 3.625, 14.582], [4.978, 2.168, 7.022], [8.529, 4.912, 12.252], [9.755, 3.941, 14.435], [4.911, 2.234, 8.665], [9.001, 5.64, 6.629], [4.56, 4.932, 15.393], [5.216, 6.1, 6.442], [1.629, 1.094, 7.966], [1.27, 0.389, 13.567], [0.963, 3.523, 8.129], [3.943, 3.753, 14.537], [9.512, 6.984, 9.428], [5.741, 8.552, 15.436], [2.337, 1.733, 11.1], [9.214, 6.254, 11.662], [3.906, 5.839, 10.82], [3.065, 3.187, 10.899], [2.175, 1.427, 12.682], [6.573, 4.87, 8.535], [2.074, 9.091, 7.62], [7.199, 7.938, 15.308], [5.24, 9.859, 14.624], [10.476, 10.441, 12.62], [2.88, 7.674, 17.055], [9.127, 0.815, 12.199], [6.244, 4.941, 6.928], [4.938, 7.596, 6.97], [1.471, 7.997, 8.616], [6.199, 8.6, 7.242], [1.042, 6.544, 6.091], [1.518, 5.007, 5.808], [0.704, 3.779, 6.527], [8.281, 6.992, 17.068], [4.444, 5.596, 18.907], [6.287, 6.844, 20.875], [9.787, 4.321, 20.685], [6.413, 4.551, 18.555], [8.037, 5.728, 21.167], [8.033, 9.608, 22.621], [9.608, 0.299, 16.882], [6.287, 4.319, 20.683], [4.623, 2.369, 15.083], [2.787, 6.843, 20.877], [6.41, 5.964, 17.114], [4.536, 5.729, 21.167], [1.035, 0.481, 21.153], [8.04, 7.169, 22.687], [0.089, 2.958, 17.053], [9.786, 1.6, 20.867], [7.799, 8.528, 18.16], [8.196, 5.644, 19.0], [0.768, 1.107, 14.9], [7.917, 3.315, 17.971], [4.534, 9.608, 22.625], [4.537, 7.168, 22.69], [6.399, 0.84, 16.909], [6.284, 9.572, 20.672], [4.535, 4.355, 22.636], [9.787, 6.846, 20.865], [4.534, 1.913, 22.682], [9.787, 9.575, 20.67], [6.287, 8.318, 22.258], [4.515, 1.594, 17.158], [2.554, 2.326, 17.816], [2.787, 9.569, 20.671], [9.749, 4.262, 18.52], [1.14, 0.949, 16.98], [2.449, 5.162, 16.968], [4.903, 3.353, 17.988], [1.035, 5.729, 21.166], [9.787, 8.316, 22.252], [1.037, 4.355, 22.638], [1.036, 1.912, 22.684], [3.109, 0.426, 16.335], [2.787, 8.318, 22.258], [2.786, 1.596, 20.866], [9.623, 7.765, 15.829], [9.649, 9.653, 18.565], [9.786, 3.062, 22.265], [6.286, 3.061, 22.263], [7.409, 2.991, 13.925], [6.342, 9.958, 18.452], [8.035, 4.354, 22.64], [8.042, 0.371, 19.101], [2.785, 4.319, 20.682], [1.207, 9.292, 16.395], [10.244, 7.747, 18.352], [4.535, 0.48, 21.151], [1.032, 7.168, 22.687], [6.286, 1.596, 20.869], [3.086, 9.125, 15.631], [2.857, 4.116, 18.61], [8.036, 1.913, 22.686], [0.858, 7.298, 16.788], [4.481, 7.537, 15.055], [0.814, 0.312, 18.904], [9.93, 5.502, 16.932], [1.035, 9.607, 22.624], [0.846, 4.444, 15.531], [8.036, 0.482, 21.152], [4.676, 0.503, 18.922], [5.316, 8.778, 17.021], [4.308, 6.268, 16.777], [2.786, 3.062, 22.261], [5.838, 1.214, 13.317], [8.045, 0.286, 13.29], [8.385, 2.01, 16.104], [1.255, 6.322, 14.913], [1.053, 4.994, 19.1], [2.092, 9.452, 13.803], [4.348, 4.082, 12.956], [1.518, 7.314, 12.923], [8.924, 8.783, 14.08]]}, "structure_after_r2SCAN": {"cell_angstrom": [10.5, 10.5, 28.0], "elements": "O O Si O Si O O O O O Si Si O O O O O O O Si O O Si O O O O O Si O O O O Si O Si O Si O O Si O O O Si O O O Si O Si Si Si Si Si O O O O O O O O O Si Si Si Si O Si O Si Hf O O O Hf Hf O O O O O O Hf Hf O O O O O O O O O O O O O O O Hf Hf O O Hf Hf O O Hf Hf O O O Hf O O Hf Hf Hf O Hf O O O O O Hf O O Hf Hf O Hf O O O O Hf Hf O O Hf Hf La O La O O O O Ca Ca", "tags": "000100110111100000111011001101010000010101100100101111111100111110000000112212212121222121111221222222112111122221221122112121122211211112121112111111111", "positions_angstrom": [[3.497, 2.172, 6.408], [4.709, 10.22, 8.735], [0.591, 2.062, 8.77], [7.439, 2.58, 9.399], [2.102, 1.363, 6.418], [1.678, 7.81, 5.31], [0.879, 1.959, 10.343], [5.542, 0.578, 11.227], [9.574, 1.588, 8.426], [8.665, 0.704, 10.726], [6.08, 3.383, 9.272], [8.506, 4.076, 13.201], [5.572, 3.822, 10.731], [1.025, 2.388, 5.752], [9.637, 4.157, 6.501], [4.038, 8.484, 5.962], [7.383, 0.137, 8.377], [5.687, 0.768, 6.568], [4.512, 8.618, 10.723], [4.126, 4.383, 11.214], [10.186, 6.144, 10.577], [10.448, 8.305, 9.043], [4.505, 10.263, 10.36], [9.13, 2.9, 12.226], [1.365, 6.654, 7.69], [8.922, 6.267, 8.121], [8.204, 7.443, 10.427], [2.263, 7.73, 9.992], [2.509, 8.99, 6.068], [9.606, 7.682, 12.714], [2.26, 10.498, 5.542], [3.032, 0.474, 10.584], [4.19, 7.248, 8.338], [8.236, 1.189, 9.245], [9.948, 6.637, 5.775], [6.011, 10.142, 7.709], [7.526, 5.428, 6.081], [3.858, 7.362, 9.935], [5.747, 3.474, 6.482], [2.037, 4.382, 14.309], [4.978, 2.168, 7.022], [8.212, 5.399, 12.294], [9.545, 4.446, 14.389], [4.911, 2.234, 8.665], [9.001, 5.64, 6.629], [4.262, 5.686, 14.938], [5.216, 6.1, 6.442], [1.629, 1.094, 7.966], [1.134, 0.951, 13.676], [0.963, 3.523, 8.129], [3.646, 4.34, 14.35], [9.44, 7.063, 9.407], [5.484, 9.346, 15.443], [2.326, 1.858, 11.065], [9.011, 6.646, 11.661], [3.969, 5.915, 10.686], [3.052, 3.28, 10.703], [2.148, 1.771, 12.67], [6.573, 4.87, 8.535], [2.074, 9.091, 7.62], [6.944, 8.738, 15.35], [4.994, 10.596, 14.562], [10.316, 10.991, 12.772], [2.65, 8.183, 17.031], [8.964, 1.282, 12.222], [6.244, 4.941, 6.928], [4.938, 7.596, 6.97], [1.471, 7.997, 8.616], [6.199, 8.6, 7.242], [1.042, 6.544, 6.091], [1.518, 5.007, 5.808], [0.704, 3.779, 6.527], [8.025, 7.84, 17.037], [4.184, 6.374, 18.894], [6.02, 7.76, 20.829], [9.52, 5.237, 20.639], [6.154, 5.404, 18.521], [7.77, 6.645, 21.121], [7.765, 10.524, 22.575], [9.426, 1.093, 16.851], [6.02, 5.236, 20.637], [4.275, 3.028, 15.058], [2.519, 7.76, 20.831], [6.137, 6.744, 17.014], [4.269, 6.646, 21.121], [0.768, 1.397, 21.107], [7.773, 8.085, 22.641], [-0.123, 3.764, 17.075], [9.519, 2.517, 20.821], [7.5, 9.404, 18.088], [7.906, 6.524, 18.943], [0.702, 1.824, 14.929], [7.674, 4.16, 18.006], [4.267, 10.525, 22.579], [4.269, 8.084, 22.644], [6.142, 1.698, 16.888], [6.016, 10.488, 20.626], [4.268, 5.271, 22.59], [9.52, 7.762, 20.819], [4.267, 2.829, 22.636], [9.52, 10.491, 20.624], [6.02, 9.235, 22.212], [4.255, 2.459, 17.114], [2.349, 3.119, 17.898], [2.519, 10.486, 20.625], [9.485, 5.122, 18.477], [0.95, 1.743, 17.035], [2.251, 5.687, 16.785], [4.649, 4.364, 17.619], [0.768, 6.645, 21.12], [9.52, 9.233, 22.206], [0.77, 5.271, 22.592], [0.769, 2.829, 22.638], [2.885, 1.173, 16.445], [2.519, 9.234, 22.212], [2.518, 2.512, 20.82], [9.408, 8.587, 15.786], [9.378, 10.474, 18.533], [9.519, 3.978, 22.219], [6.019, 3.978, 22.218], [7.198, 3.486, 13.931], [6.078, 10.834, 18.43], [7.768, 5.271, 22.594], [7.795, 1.243, 19.04], [2.517, 5.236, 20.636], [1.036, 10.012, 16.663], [9.85, 8.514, 18.304], [4.267, 1.396, 21.105], [0.764, 8.084, 22.641], [6.019, 2.512, 20.823], [2.888, 9.823, 15.862], [2.604, 4.958, 18.59], [7.769, 2.829, 22.64], [0.572, 8.012, 16.824], [4.277, 8.275, 15.09], [0.531, 1.169, 18.925], [9.609, 6.27, 16.842], [0.768, 10.524, 22.578], [0.62, 5.11, 15.473], [7.769, 1.399, 21.106], [4.456, 1.439, 18.919], [4.986, 9.711, 16.979], [4.076, 6.789, 16.54], [2.519, 3.978, 22.215], [5.605, 1.817, 13.199], [7.813, 0.822, 13.251], [8.136, 2.777, 16.165], [0.944, 7.013, 14.952], [0.816, 5.967, 18.966], [1.881, 10.011, 14.018], [4.216, 4.224, 12.799], [1.283, 7.971, 13.034], [8.592, 9.292, 13.939]]}, "run_times": ["melt and quench of 2 cells with the learned potential PET-MAD, 64 runs (153 atoms): 2,078 to 5,791 s each on 4 vCPUs (AMD EPYC, Intel Xeon).", "r²SCAN relaxation, 127 runs (153 atoms): 92 to 796 s each on 16 vCPUs (AMD EPYC, Intel Xeon).", "HSE06 single point, 4 runs (153 atoms): 467 to 1,190 s each on 16 vCPUs (AMD EPYC, Intel Xeon)."]}